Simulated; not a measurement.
{"formula": "LaNi4Au8", "space_group": "I4/mmm", "property": "Mössbauer parameters", "of": {"nucleus": "197Au"}, "method": {"name": "r²SCAN", "program": "dft", "known_error": "Those of linear gold(I) were 11 to 38% too small, and those of square-planar gold(III) up to 1.9 mm/s off, most of all where the measured one is near zero. These runs use the DFT code's usual PAW data, as the ground state did."}, "notes": ["The hyperfine field rests on the calculated magnetic order, leaves out its orbital and dipolar parts, which can be as large, and isn't given as a value. It has hardly been tested at this nucleus, and may be several times off.", "Spin–orbit coupling is left out, which can move the gradients at and beside Au. In our tests it moved some heavy elements' by next to nothing, and Bi's in Bi₂Se₃ by over half.", "The gradients are those of the magnetic state, whose order, uneven filling of the orbitals or slight distortion can give a site a gradient or an asymmetry that the structure's symmetry forbids.", "A range runs over a site's atoms, which the magnetic state makes differ."], "caution": "The crystal's structure or ground state is in some doubt; see the notes after the results.", "structure": {"cell": {"a": 9.049, "c": 5.277}, "sites": [["La", "2a", 0, 0, 0], ["Ni", "8f", 0.25, 0.25, 0.25], ["Au", "8i", 0.3368, 0, 0], ["Au", "8j", 0.2781, 0.5, 0]], "relaxed_in": "r²SCAN", "starting_structure": "a calculated one from the Alexandria database"}, "values": {"sites": {"Au1": {"isomer_shift_mm_per_s": null, "quadrupole_splitting_mm_per_s": 2.06, "Vzz_1e21_V_per_m2": 18.5, "asymmetry": {"from": 0.49, "to": 0.57}, "Vzz_axis": "at right angles to c (along its bonds to Au and La)", "contact_hyperfine_field_T": null}, "Au2": {"isomer_shift_mm_per_s": null, "quadrupole_splitting_mm_per_s": -2.11, "Vzz_1e21_V_per_m2": -19.8, "asymmetry": {"from": 0.12, "to": 0.24}, "Vzz_axis": "at right angles to c", "contact_hyperfine_field_T": null}}}, "ground_state": {"method": "r²SCAN", "program": "dft", "energy_above_hull_meV_per_atom": 42, "magnetic_order": "antiferromagnetic", "kind_of_order_is_decided_in_this_method": false}, "notes_on_the_results": {"notes": ["The parameters are for atoms at rest. Velocities are for the γ ray of 77.3 keV. The splitting has the sign of eQVzz, for the ground level's tabulated quadrupole moment Q of +547 mb (Stone, IAEA, INDC(NDS)-0833, 2021). A site's number counts its element's sites in the structure's order.", "At Au1 the isomer shift comes out as +1.92 to +2.05 mm/s.", "At Au1 the calculation gives a contact hyperfine field of size 3.7 to 27.5 T.", "At Au2 the isomer shift comes out as +2.31 to +2.34 mm/s.", "At Au2 the calculation gives a contact hyperfine field of size 0.0 to 5.7 T.", "By Löwdin's projections in the DFT code, Au1's d orbitals hold 9.72 electrons, and dxy + dx²−y² − (dxz + dyz)/2 − dz² is +0.02, with z along the axis of Vzz; Au2's d orbitals hold 9.69 electrons, and dxy + dx²−y² − (dxz + dyz)/2 − dz² is +0.02, with z along the axis of Vzz. These counts move charge from anions to cations, so they compare only between sites with like neighbours, and to about 0.03 electron. A positive imbalance makes Vzz more positive, but uneven p orbitals, which aren't counted, often outweigh it.", "The isomer shift is against a source in Pt, from the density at the nucleus by a straight line that is fitted to the measured shifts of 12 sites. It misses those by nearly a fifth of their range, so the shift isn't given as a value.", "The remaining notes are on the crystal's structure and ground state.", "The magnetic order is undecided, since the lowest states are too close to rank with confidence. DFT often gives a metal weak moments that the real one lacks, so this one's may not be real.", "In its magnetic order, a distortion shifts atoms by up to 0.01 Å, which is averaged out in the structure that is given."]}, "run_times": {"this_property": ["r²SCAN single point with electric field gradients (26 atoms, 240 k-points, spin-polarised): 11 min on 16 vCPUs (Intel Xeon).", "r²SCAN single point with electric field gradients on a coarser k-mesh as a check (26 atoms, 128 k-points, spin-polarised): 7.5 min on 16 vCPUs (Intel Xeon).", "r²SCAN single point (26 atoms, 192 k-points, spin-polarised): 11 min on 16 vCPUs (Intel Xeon).", "Together these used 8.0 vCPU-hours."]}}